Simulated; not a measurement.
{"formula": "BiGeSbO6", "space_group": "P-31c", "property": "band gap under pressure", "method": {"name": "r²SCAN, from cells of slightly less and more volume with the shape and atoms relaxed, at 0 K", "program": "dft", "known_error": "In our tests of r²SCAN on nine mostly stiff crystals without moments, the gap's dE/d ln V was on average 1.0 eV from the measured one and its dE/dP 7 meV per GPa, though a soft crystal's error per GPa can be many times that."}, "notes": ["The slopes leave out spin–orbit coupling, which can change them.", "The remaining notes are on the crystal's structure and ground state.", "With spin–orbit coupling a gap in r²SCAN is usually too narrow, so it needn't be nearer the real one than the gap without."], "structure": {"cell": {"a": 5.139, "c": 10.026}, "sites": [["Bi", "2b", 0, 0, 0], ["Ge", "2c", "1/3", "2/3", 0.25], ["Sb", "2d", "2/3", "1/3", 0.25], ["O", "12i", 0.0121, 0.378, 0.1433]], "relaxed_in": "r²SCAN", "starting_structure": "a calculated one from the Alexandria database"}, "values": {"gap_slope_with_pressure_meV_per_GPa": 13.2, "gap_slope_with_log_volume_eV": -2.02, "least_direct_gap_slope_with_log_volume_eV": -2.02, "hydrostatic_bulk_modulus_GPa": 152}, "ground_state": {"method": "r²SCAN", "program": "dft", "energy_above_hull_meV_per_atom": 3, "band_gap_eV": 3.02, "band_gap_with_spin_orbit_eV": 2.52, "magnetic_order": "none"}, "notes_on_the_results": {"notes": ["With 2% less and more volume (steps of 0.02 in ln V), and the shape and atoms relaxed, the pressure changes by +3.17 and −2.93 GPa, which is a bulk modulus of 152 GPa. Each 1% of volume changes a by 0.22% and c by 0.57%.", "The r²SCAN gap changes by +38 meV when squeezed and by −43 meV when stretched, so dE/d ln V is −2.02 eV and dE/dP is 13.2 meV per GPa.", "The least direct gap changes by +39 meV when squeezed and by −42 meV when stretched, so its dE/d ln V is −2.02 eV and its dE/dP is 13.2 meV per GPa.", "The remaining notes are on the crystal's structure and ground state.", "Without spin–orbit coupling, a wide gap in r²SCAN of an oxide of Bi is typically within about 10% of the measured edge of absorption."]}, "run_times": {"this_property": ["r²SCAN relaxation in a fixed cell, 5 runs (18 atoms, 256 k-points): from 10 s (2 steps) to 21 s (4 steps) on 16 vCPUs (Intel Xeon), summing to 66 s.", "r²SCAN single point with band energies, 3 runs (18 atoms, 48 k-points, bands at 30 k-points): 7 to 8 s each on 4 vCPUs (AMD EPYC), summing to 22 s.", "Together these used 19 vCPU-minutes."]}}